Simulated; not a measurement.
{"material": "amorphous Hf₄₉Ti₂₉Al₂₂ oxide", "nominal_atomic_percent": {"Al": 7.61, "Hf": 16.96, "O": 65.4, "Ti": 10.03}, "how_its_cells_were_made": "The learned potential PET-MAD-S 1.6 cooled 6 melts of about 100 atoms (starting temperature 4100 to 4500 K) at 90 to 98 K/ps, with its pressure corrected to DFT's, to 45% of their starting temperature, and then to 300 K in a few ps. VASP, in r²SCAN+rVV10 without spin, then relaxed each glass's atoms and volume at 0 K. Springs kept the hot anions from pairing. So fast a quench leaves more disorder than a real glass has, and the composition may really crystallise or unmix.", "cell": "Number 1 of 6. One cell's values scatter about the glass's.", "atoms_in_the_cell": {"Al": 8, "Hf": 17, "O": 66, "Ti": 10}, "structure": {"method": "A learned potential's quench, last relaxed in r²SCAN+rVV10 by our DFT code.", "cubic_cell_side_angstrom": 10.468, "positions_angstrom": {"Al": [[9.23, 4.96, 8.29], [1.63, 4.2, 10.13], [6.25, 0.67, 6.35], [0.19, 1.0, 0.97], [5.06, 5.84, 3.07], [1.8, 9.33, 6.0], [9.04, 8.74, 10.0], [7.07, 9.0, 8.1]], "Hf": [[8.33, 3.03, 6.59], [4.62, 9.22, 3.63], [3.87, 9.33, 8.31], [3.71, 6.67, 6.14], [1.38, 6.9, 8.58], [9.42, 10.33, 6.26], [6.61, 1.43, 1.66], [6.34, 5.97, 8.16], [3.75, 0.18, 0.68], [3.37, 7.36, 0.63], [8.89, 4.03, 0.37], [6.4, 7.93, 1.07], [10.33, 2.75, 3.95], [8.32, 5.25, 3.31], [10.03, 7.05, 5.65], [1.55, 10.11, 3.1], [8.78, 1.16, 9.2]], "O": [[0.25, 8.68, 6.71], [6.95, 3.41, 0.79], [5.13, 4.3, 9.18], [4.4, 4.63, 1.87], [7.26, 8.26, 9.7], [9.27, 5.76, 1.44], [6.38, 2.49, 6.08], [8.54, 3.17, 8.76], [1.51, 2.33, 5.53], [6.91, 8.5, 3.27], [2.42, 8.35, 9.62], [4.99, 5.11, 6.69], [4.51, 2.01, 1.33], [8.49, 8.24, 1.32], [6.71, 5.93, 1.88], [9.26, 1.64, 5.28], [8.76, 9.56, 8.31], [6.57, 2.54, 3.35], [3.56, 0.53, 9.29], [2.89, 1.22, 3.42], [1.82, 0.47, 1.05], [2.79, 8.97, 4.51], [2.2, 3.27, 8.73], [1.46, 4.07, 3.55], [0.03, 4.82, 9.67], [10.31, 3.77, 7.13], [7.88, 1.14, 7.33], [2.07, 3.37, 1.13], [4.74, 7.44, 2.34], [7.76, 4.92, 7.11], [4.94, 0.42, 5.03], [2.43, 5.81, 10.03], [0.06, 1.09, 7.74], [5.23, 7.88, 5.11], [3.59, 5.94, 4.14], [0.73, 10.34, 4.97], [1.75, 6.69, 1.92], [2.86, 0.13, 6.7], [4.84, 7.41, 7.86], [8.13, 0.41, 2.54], [2.58, 8.11, 7.12], [7.36, 9.87, 5.76], [3.98, 3.19, 4.21], [10.23, 6.34, 3.59], [5.5, 10.19, 1.99], [0.07, 8.85, 2.47], [8.96, 4.07, 4.83], [2.61, 5.5, 7.48], [10.1, 6.36, 7.57], [9.13, 8.77, 4.74], [6.26, 5.08, 4.14], [0.15, 1.2, 2.72], [9.15, 3.53, 2.41], [4.71, 8.89, 10.42], [7.27, 7.57, 7.08], [9.74, 10.29, 0.05], [5.26, 6.49, 10.42], [5.71, 10.07, 7.72], [3.82, 2.6, 6.78], [9.98, 2.32, 0.1], [8.14, 6.56, 4.91], [7.17, 0.9, 10.3], [7.83, 5.48, 9.58], [10.42, 7.58, 10.14], [3.1, 9.13, 2.04], [1.52, 6.56, 5.37]], "Ti": [[1.1, 2.52, 7.32], [8.65, 9.27, 2.94], [10.4, 7.17, 1.53], [1.72, 5.82, 3.66], [3.26, 2.9, 2.39], [3.82, 4.06, 7.85], [5.72, 3.39, 4.61], [5.7, 4.72, 0.52], [3.27, 1.48, 5.41], [7.12, 8.06, 5.22]]}}, "density": {"method": "The volume that VASP's r²SCAN+rVV10 gave after the learned potential's quench.", "known_error": "It was 4% from the measured density (root mean square) in 45 oxide glasses and dense films.", "g_per_cm3": 6.93}, "thermal_conductivity": {"method": "Calculated by the harmonic theory of Allen and Feldman, in r²SCAN+rVV10 without spin, by our plane-wave PAW DFT code. That relaxed the cell's atoms again at its volume, to 0.003 eV/Å, and found its force constants by perturbation theory, at 500 eV and Γ. They were interpolated to 4×4×4 wavevectors, with the long-ranged forces of the Born charges. A mode's diffusivity sums its couplings to the others by the heat flux, and we gave that sum's delta function a Gaussian's standard deviation of 1.3 meV, which is four spacings of the lower half of the modes. The modes have Bose–Einstein statistics, and the structure is frozen at every temperature. Anharmonicity, the long free paths of sound waves, any electrons' heat and a film's interfaces are left out.", "known_error": "It usually reads low, and it failed its check on films. For about 55 bulk oxide glasses at room temperature, it gave a median 0.8 of the measured value, and 0.65 to 1.1 for eight in ten. About a quarter of those were measured as diffusivities, which we multiplied by our own heat capacities. For 19 oxide and nitride films the median was 0.8 too, but that range was 0.5 to 1.6, and it predicted the changes between one laboratory's films no better than assuming none. In–Zn and In–Ga–Zn oxides read 0.45 to 0.75, and no oxide of Hf or Zr could be checked. Other temperatures are nearly unchecked, and the cold values can be much lower still, as Si₃N₄'s was at 100 K.", "at_300_k_w_per_m_k": 0.951, "along_x_y_and_z_at_300_k_w_per_m_k": [0.914, 0.89, 1.05], "by_temperature_w_per_m_k": {"100 K": 0.395, "150 K": 0.589, "200 K": 0.745, "250 K": 0.863, "300 K": 0.951, "400 K": 1.06, "500 K": 1.13, "600 K": 1.17}}, "dielectric_response": {"method": "Perturbation theory in r²SCAN+rVV10 by our DFT code, on a shifted 2×2×2 mesh, with the ions' part from the harmonic modes at Γ. One soft mode can dominate that part in a cell.", "known_error": "These weren't themselves checked against measurements. In 356 oxide cells both constants were a median 2% above those of a method in VASP, whose static constant erred by about 25% against measured oxides. That one was 1.6 to 1.8 times too high for five of nine films with much La or Zr, and only 0.4 to 0.6 of the four highest measured constants, those of Nb₂O₅, SrTa₂O₆, LaLuO₃ and a bismuth borate.", "electronic_dielectric_constant": 4.49, "static_dielectric_constant": 20.0, "mean_born_charges_e": {"Al": 3.1, "Hf": 5.08, "O": -2.4, "Ti": 4.71}}, "run_times": ["r²SCAN+rVV10 relaxation, perturbation theory with a field and Allen–Feldman sums in our DFT code (101 atoms): 667 s on 16 vCPUs (AMD EPYC)."]}